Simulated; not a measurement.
{"formula": "LiAlP4O12", "space_group": "Pbcn", "property": "spin–orbit splittings at the band edges", "method": {"name": "r²SCAN with spin–orbit coupling", "program": "dft", "known_error": "In our tests on 11 semiconductors with no atom heavier than tellurium, r²SCAN's split-off energies were typically 5% under the measured ones (in Carrier and Wei, arXiv:cond-mat/0403409), while its gaps are usually too narrow, and its spin splittings have had only one test against measurement (Sakano et al., arXiv:1205.3005)."}, "notes": ["The bands, and so the gap, were made self-consistent with spin–orbit coupling, with no atom moved.", "The crystal has an inversion, which with time reversal keeps every level twofold, so no band's spins are split.", "The remaining notes are on the crystal's structure and ground state.", "The gap in r²SCAN is typically 20 to 30% too narrow, by our tests."], "structure": {"cell": {"a": 12.454, "b": 8.256, "c": 8.942}, "sites": [["Li", "4c", 0, 0.0071, 0.25], ["Al", "4c", 0, 0.3673, 0.25], ["P", "8d", 0.1387, 0.1814, 0.0058], ["P", "8d", 0.1482, 0.4645, 0.5111], ["O", "8d", 0.0625, 0.1986, 0.1358], ["O", "8d", 0.067, 0.4729, 0.6336], ["O", "8d", 0.1041, 0.0906, 0.8735], ["O", "8d", 0.1203, 0.3659, 0.3772], ["O", "8d", 0.1802, 0.3577, 0.9592], ["O", "8d", 0.2442, 0.1042, 0.0802]], "relaxed_in": "r²SCAN", "starting_structure": "a calculated one from the Materials Project"}, "values": {"r²SCAN_gap_without_the_coupling_eV": 6.72, "r²SCAN_gap_with_the_coupling_eV": 6.72, "valence_top_at": "Γ", "conduction_bottom_at": "Γ", "valence_spin_splitting_meV": 0, "valence_spin_splitting_coefficient_α_eV_Å": 0, "conduction_spin_splitting_meV": 0, "conduction_spin_splitting_coefficient_α_eV_Å": 0}, "ground_state": {"method": "r²SCAN", "program": "dft", "energy_above_hull_meV_per_atom": 1, "magnetic_order": "none"}, "notes_on_the_results": {"notes": ["Without the coupling, neither edge is a threefold level that lies clear of the other bands, so no split-off energy is given."]}, "run_times": {"this_property": ["r²SCAN+SOC single point with band energies (72 atoms, 18 k-points, with a search for the band edges over many further k-points): 75 s on 16 vCPUs (AMD EPYC)."]}}